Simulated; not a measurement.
{"formula": "Ca3Rh3Si2", "space_group": "Pnma", "property": "relaxed structure and formation energy", "method": {"name": "r²SCAN", "program": "dft", "known_error": "On alloys and other crystals with few anions or none in our tests, it missed measured formation enthalpies by 0.05 eV per atom and volumes by 1.5% on average. Its competing phases and elements may have used any of our builds. Put on one zero, their energies agreed within 0.13 meV per atom in nine of ten, but about one magnetic run in fifty ended in another state."}, "notes": ["A learned potential took the relaxation's first steps, and DFT finished it. No distortion of lower symmetry was looked for, except any that an order of spins or orbitals brings, so the crystal may be unstable against one.", "The hull is built from a list of measured and predicted phases of these elements, in the same method. Most of those were relaxed by a learned potential and then loosely by DFT, which in a few left the potential's cell as it was.", "In our tests the cohesive energies of 22 transition metals missed by 0.4 eV per atom on average, and a compound carries its elements' errors in proportion.", "The states at the Fermi level are averaged over about 0.1 eV.", "A label such as Ca1 counts that element's sites, in the structure's order.", "The formation energy is relative to fcc Ca, fcc Rh and diamond Si.", "Our list of phases has no other structure of this formula, so none was compared."], "values": {"formation_energy_eV_per_atom": -0.808, "energy_above_hull_meV_per_atom": 17, "cohesive_energy_eV_per_atom": 4.8, "band_gap_eV": 0.0, "states_at_fermi_level_per_eV_per_atom": 0.46, "unenhanced_sommerfeld_coefficient_mJ_per_K2_per_mol_of_atoms": 1.07, "density_g_per_cm3": 5.09, "volume_Å3_per_atom": 19.78, "magnetic_order": "none", "dimensions_of_bonding": 3, "is_polar": false, "nearest_neighbours_Å": {"Rh–Si": 2.37, "Ca–Rh": 2.8}, "neighbours": {"Ca1": "5 Rh (4 at 2.80 to 2.99 and 1 at 3.36 Å), 4 Si (2 at 3.11 and 2 at 3.19 Å) and 4 Ca (2 at 3.51 and 2 at 3.65 Å)", "Ca2": "7 Rh at 2.94 to 3.35 Å, 4 Si at 3.08 to 3.31 Å and 3 Ca (1 at 3.46, 1 at 3.51 and 1 at 3.65 Å)", "Rh1": "2 Si at 2.42 Å (127° apart) and 7 Ca at 2.80 to 3.36 Å", "Rh2": "3 Si (1 at 2.37, 1 at 2.38 and 1 at 2.39 Å), 6 Ca at 2.94 to 3.35 Å and 1 Rh at 3.00 Å", "Si": "4 Rh at 2.37 to 2.42 Å and 6 Ca at 3.08 to 3.31 Å"}, "shortest_distances_of_other_pairs_Å": {"Si–Si": 3.69}, "lowest_mixture_of_other_formulas": [{"formula": "Ca4Rh4Si3", "space_group": "C2/c", "share_of_atoms": 0.688, "formation_energy_eV_per_atom": -0.848, "structure_is_by_analogy": true}, {"formula": "Ca2Rh2Si", "space_group": "C2/c", "share_of_atoms": 0.312, "formation_energy_eV_per_atom": -0.775, "structure_is_by_analogy": true}], "energy_above_that_mixture_meV_per_atom": 17}, "structure": {"cell": {"a": 7.791, "b": 14.155, "c": 5.74}, "sites": [["Ca", "4c", 0.1733, 0.25, 0.0952], ["Ca", "8d", 0.0285, 0.1087, 0.6317], ["Rh", "4c", 0.3299, 0.25, 0.5502], ["Rh", "8d", 0.1586, 0.039, 0.1123], ["Si", "8d", 0.1262, 0.5972, 0.8722]], "relaxed_in": "r²SCAN", "before_relaxation": {"source": "a calculated one from the Alexandria database", "space_group": "Pnma", "cell": {"a": 7.806, "b": 14.262, "c": 5.761}, "sites": [["Ca", "4c", 0.1748, 0.25, 0.0959], ["Ca", "8d", 0.0288, 0.1089, 0.6304], ["Rh", "4c", 0.3295, 0.25, 0.5572], ["Rh", "8d", 0.1607, 0.039, 0.1113], ["Si", "8d", 0.1251, 0.5984, 0.8727]]}}, "notes_on_the_results": {"notes": ["No lower state came from starting with parallel spins."]}, "run_times": {"relaxation_and_ground_state": ["The learned potential PET-MAD, first guess at the structure, which DFT may not use (32 atoms): 11 s on 4 vCPUs (AMD EPYC).", "r²SCAN single point (32 atoms, 18 k-points, spin-polarised): 77 s on 4 vCPUs (Intel Xeon).", "r²SCAN single point, 4 runs (32 atoms): from 19 s (60 k-points, light settings) to 53 s (60 k-points, spin-polarised, light settings) on 16 vCPUs (Intel Xeon), summing to 2.5 min.", "r²SCAN relaxation (32 atoms, 60 k-points, 5 steps): 37 s on 16 vCPUs (Intel Xeon).", "r²SCAN single point with band energies (32 atoms, 105 k-points, bands at 88 k-points): 97 s on 16 vCPUs (Intel Xeon).", "Together these used 81 vCPU-minutes."]}}